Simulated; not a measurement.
{"formula": "K3SmAs2S8", "space_group": "C2/c", "property": "the gap and the moments in a hybrid functional", "method": {"name": "a hybrid functional, starting from the crystal as relaxed in r²SCAN+rVV10", "program": "dft", "settings": {"hybrid": "B3LYP"}, "run_in": "B3LYP", "as_run": ["The DFT code calculated the crystal as relaxed in r²SCAN+rVV10, with no atom moved, in B3LYP, which has 20% exact exchange at every range, with parameters fitted to molecules."], "in_general": "Bands and any moments are made self-consistent in the hybrid from the ground state's magnetic order, with atoms held and without spin–orbit coupling. The less a crystal screens, the more exact exchange it needs. In our tests against 125 nonmagnetic solids' measured gaps, HSE06 was mostly nearer where PBE0 gave under 5 eV, which averaged 0.5 too wide. PBE0 was nearer above. Beyond 6.5 eV both fell short. The DFT code gives the levels and the moments, and our own scripts find the band edges among them.", "caveats": ["The 4f electrons of Sm are held in the core, so these bands lack their levels, some of which may really lie inside a gap.", "Our PAW files hold the 4f electrons of Sm in the core, as those of a trivalent ion, so its 4f moments and levels are left out unless a method treats that shell by name."]}, "notes": ["The DFT code calculated the crystal as relaxed in r²SCAN+rVV10, with no atom moved, in B3LYP, which has 20% exact exchange at every range, with parameters fitted to molecules.", "The 4f electrons of Sm are held in the core, so these bands lack their levels, some of which may really lie inside a gap."], "values": {"band_gap_by_B3LYP_in_eV": 3.07}, "structure": {"cell": {"a": 10.365, "b": 18.595, "c": 8.753, "beta": 116.46}, "sites": [["K", "4a", 0, 0, 0], ["K", "4e", 0, 0.2362, 0.25], ["K", "4e", 0, 0.4957, 0.25], ["Sm", "4e", 0, 0.7435, 0.25], ["As", "8f", 0.219, 0.3785, 0.1047], ["S", "8f", 0.0118, 0.3576, 0.5161], ["S", "8f", 0.1833, 0.1755, 0.6488], ["S", "8f", 0.2005, 0.1714, 0.0618], ["S", "8f", 0.2456, 0.0085, 0.872]], "relaxed_in": "r²SCAN+rVV10", "starting_structure": "a measured one from the Crystallography Open Database"}, "notes_on_the_results": {"notes": ["Band gap (B3LYP): 3.07 eV, indirect, from the zone-boundary point k = (0, 1, 0) to Γ. The least direct gap is 3.22 eV, at the zone-boundary point k = (0, 1, 0). r²SCAN+rVV10's own gap is 2.00 eV, and its least direct gap is 2.13 eV. Here k is in the reciprocal axes of the conventional cell."]}, "run_times": {"this_calculation": ["B3LYP single point with band energies (28 atoms, 12 k-points, bands at 3 k-points): 2.7 min on 32 vCPUs (Intel Xeon)."]}}